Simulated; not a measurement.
{"formula": "Na3Fe2Cl8", "space_group": "C2/m", "property": "orbital make-up of the electronic states", "method": {"name": "r²SCAN+U+rVV10 (U = 2.5 eV on Fe), with Löwdin's projections of the states", "program": "our DFT code", "known_error": "In our tests on eleven compounds of Cr to Ni, VASP's U, which acts on other orbitals than our DFT code's, gave the d states 1 to 9 points more of the valence edge, in one made the lowest empty state another band's, and moved the d states' centre up by up to 0.4 eV and the anion's p down by up to 0.6 in the five where those were compared, while another choice of orbitals often changes a share by 10 to 60% of itself."}, "notes": ["Our DFT code projects the states on free atoms' orbitals, made orthogonal by Löwdin's method, and our own script averages over energy, so counts and shares are approximate.", "A shell's centre is the mean energy of the middle 80% of its filled states, over all its element's atoms, and its marks are the means around their 10% and 90% points. Its count includes its share of the bonds, so a formally empty shell has one too.", "Energies are from the Fermi level, and states are counted down to −12 eV, or −17 for Cl 3p. A shell may have gaps between its marks, so its centre is a mean and needn't be a level. Weight in a distant band can pull a mark far out, and the centre too.", "The U lowers the filled states of the shell that it acts on and raises the empty ones, so these figures depend on its size.", "Densities of states are of both spins, and are converged to about 5%, except beside narrow peaks and in dips. Those at the Fermi level are averaged over about 0.1 eV, so beside a steep edge they take in its tail.", "The rest of the states lies in shells that aren't named, such as most elements' outer s, or in no orbital, as between the atoms. Most metals' empty p shells aren't projected on, so their neighbours' counts and shares take in part of that weight.", "The remaining notes are on the crystal's structure and ground state.", "r²SCAN+U+rVV10 can choose the wrong magnetic order, or give one to a crystal that really has none."], "caution": "The crystal's structure or ground state is in some doubt; see the notes after the results.", "structure": {"cell": {"a": 12.895, "b": 7.86, "c": 6.77, "beta": 111.23}, "sites": [["Na", "2a", 0, 0, 0], ["Na", "4h", 0, 0.2671, 0.5], ["Fe", "4i", 0.3151, 0, 0.8701], ["Cl", "4i", 0.1234, 0, 0.7397], ["Cl", "4i", 0.3632, 0, 0.2256], ["Cl", "8j", 0.1272, 0.2635, 0.2482]], "relaxed_in": "r²SCAN+U+rVV10 (U = 2.5 eV on Fe)", "starting_structure": "a calculated one from the Alexandria database"}, "values": {"filled_shells": {"Fe 3d": {"electrons_per_atom": 6.0, "centre_eV": -5.56, "lower_mark_eV": -6.7, "upper_mark_eV": -1.6}, "Cl 3p": {"electrons_per_atom": 5.6, "centre_eV": -2.95, "lower_mark_eV": -4.5, "upper_mark_eV": -2.0}}, "states_at_the_fermi_level_per_eV_per_atom": 0.59, "mean_states_per_eV_per_atom_in_ranges_from_the_fermi_level": {"−1.5 to 0 eV": 0.052, "−0.3 to 0 eV": 0.26, "0 to 0.3 eV": 0.25, "0 to 1.5 eV": 0.051}, "shares_at_the_fermi_level_percent": {"Fe 3d": 79, "Cl 3p": 20, "the rest": 1}, "states_at_the_fermi_level_per_eV_per_atom_of_its_element": {"Fe 3d": 3.03, "Cl 3p": 0.19}}, "ground_state": {"method": "r²SCAN+U+rVV10", "program": "our DFT code", "energy_above_hull_meV_per_atom": 54, "magnetic_order": "ferromagnetic", "kind_of_order_is_decided_in_this_method": false}, "notes_on_the_results": {"notes": ["Within 1.5 eV of the Fermi level the density of states, per eV and atom and averaged over about 0.1 eV, is highest (0.59) at the Fermi level. It stays above half of that from −0.13 to +0.13 eV. Unaveraged, it is under 0.002, as in a gap or a very light band, from about +0.12 to +1.67 eV.", "The remaining notes are on the crystal's structure and ground state.", "The magnetic order is undecided, since the lowest states are too close to rank with confidence.", "The electrons with a U may settle in several states, and this is the lowest that a search found in this cell.", "The crystal comes out as a metal with its U, which suits insulators: a U favours moments, and an order of charges or orbitals that would open a gap can be missed."]}, "run_times": {"this_property": ["Our DFT code, r²SCAN+U+rVV10 single point with density of states (13 atoms, 6×6×6 k-mesh, 1,100-point k-mesh for the density of states, spin-polarised): 3.3 min on 16 vCPUs (Intel Xeon)."]}}